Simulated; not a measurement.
{"formula": "CsSn4O8", "space_group": "I4/m", "property": "Bader charges", "method": {"name": "r²SCAN, with Bader's analysis of the density", "program": "our DFT code", "known_error": "In our tests on over 100 crystals, our DFT code's and VASP's mean charges of an element differed by 0.01 e in the median, and by about 0.3 e at most, in perchlorates, where our DFT code's match a calculation with all the electrons."}, "notes": ["A Bader charge is not an oxidation state: in a salt it's usually smaller, and in an alloy it also counts how the atoms share the space.", "Our own script averages the atoms' charges, and gives any maximum of the density on a bond between two like atoms of a non-metal or metalloid to those atoms.", "Electrons between the atoms, as in an electride, count as an atom's unless the density has a maximum there.", "The values leave out spin–orbit coupling."], "values": {"mean_charges_e": {"Cs": 0.87, "Sn": 2.41, "O": -1.31}, "mean_basin_volumes_Å3": {"Cs": 30.9, "Sn": 11.2, "O": 14.5}}, "structure": {"cell": {"a": 10.789, "c": 3.287}, "sites": [["Cs", "2a", 0, 0, 0], ["Sn", "8h", 0.1515, 0.3372, 0], ["O", "8h", 0.0407, 0.666, 0], ["O", "8h", 0.2914, 0.6567, 0]], "relaxed_in": "r²SCAN", "starting_structure": "a calculated one, made by putting other elements into a structure from the Materials Project or the Crystallography Open Database and relaxing it with the learned potential PET-OMat"}, "ground_state": {"method": "r²SCAN", "program": "our DFT code", "energy_above_hull_meV_per_atom": 40, "magnetic_order": "none"}, "notes_on_the_results": {"notes": ["The remaining notes are on the crystal's structure and ground state.", "The ground state's Fermi level lies about 2.3 eV above a gap of about 2.1 eV, with 1 electron between them for every 13 atoms."]}, "run_times": {"this_property": ["Our DFT code, r²SCAN single point with Bader charges (13 atoms, 625 k-points): 13 s on 16 vCPUs (Intel Xeon)."]}}